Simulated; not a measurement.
{"formula": "Y2PdAs2", "space_group": "P6_3mc", "property": "relaxed structure and formation energy", "method": {"name": "r²SCAN", "program": "dft", "known_error": "On compounds other than oxides and halides in our tests, it missed measured formation enthalpies by 0.06 eV per atom and volumes by 1.6% on average. Its competing phases and elements may have used any of our builds. Put on one zero, their energies agreed within 0.13 meV per atom in nine of ten, but about one magnetic run in fifty ended in another state."}, "notes": ["A learned potential took the relaxation's first steps, and DFT finished it. No distortion of lower symmetry was looked for, except any that an order of spins or orbitals brings, so the crystal may be unstable against one.", "The hull is built from a list of measured and predicted phases of these elements, in the same method. Most of those were relaxed by a learned potential and then loosely by DFT, which in a few left the potential's cell as it was.", "In our tests the cohesive energies of 22 transition metals missed by 0.4 eV per atom on average, and a compound carries its elements' errors in proportion.", "The states at the Fermi level are averaged over about 0.1 eV.", "A label such as Y1 counts that element's sites, in the structure's order.", "The formation energy is relative to hcp Y (ferromagnetic in r²SCAN, unlike the real metal; the moments lower that metal by about 40 meV per Y atom), fcc Pd (ferromagnetic in r²SCAN, unlike the real metal; the moments lower that metal by about 10 meV per Pd atom) and black As (not its usual form).", "Our list of phases has no other structure of this formula, so none was compared."], "values": {"formation_energy_eV_per_atom": -1.488, "energy_above_hull_meV_per_atom": 23, "cohesive_energy_eV_per_atom": 5.1, "band_gap_eV": 0.0, "states_at_fermi_level_per_eV_per_atom": 0.14, "unenhanced_sommerfeld_coefficient_mJ_per_K2_per_mol_of_atoms": 0.32, "density_g_per_cm3": 6.55, "volume_Å3_per_atom": 22.01, "magnetic_order": "none", "dimensions_of_bonding": 3, "is_polar": true, "nearest_neighbours_Å": {"Pd–As": 2.48, "Y–As": 2.92}, "neighbours": {"Y1": "6 As (3 at 2.92 and 3 at 3.18 Å) and 3 Pd at 2.99 Å [YAs₆ octahedron, angles 84 to 94°]", "Y2": "6 As (3 at 2.98 and 3 at 3.01 Å) and 3 Pd at 3.20 Å [YAs₆ octahedron]", "Pd": "4 As (3 at 2.48 and 1 at 3.28 Å) and 6 Y (3 at 2.99 and 3 at 3.20 Å) [1 more As at 3.73 Å]", "As1": "6 Y (3 at 2.92 and 3 at 2.98 Å) and 1 Pd at 3.28 Å", "As2": "3 Pd at 2.48 Å and 6 Y (3 at 3.01 and 3 at 3.18 Å)"}, "shortest_distances_of_other_pairs_Å": {"Y–Y": 3.75}, "lowest_mixture_of_other_formulas": [{"formula": "YPdAs", "space_group": "Pnma", "share_of_atoms": 0.6, "formation_energy_eV_per_atom": -1.308, "structure_is_by_analogy": true}, {"formula": "YAs", "space_group": "Fm-3m", "share_of_atoms": 0.4, "formation_energy_eV_per_atom": -1.816, "structure_is_from": "the Materials Project"}], "energy_above_that_mixture_meV_per_atom": 23}, "structure": {"cell": {"a": 4.258, "c": 14.017}, "sites": [["Y", "2b", "1/3", "2/3", 0], ["Y", "2b", "1/3", "2/3", 0.2677], ["Pd", "2a", 0, 0, 0.1213], ["As", "2a", 0, 0, 0.3874], ["As", "2b", "1/3", "2/3", 0.6436]], "relaxed_in": "r²SCAN", "before_relaxation": {"source": "a calculated one, made by putting other elements into a structure from the Materials Project or the Crystallography Open Database and relaxing it with the learned potential PET-OMat", "space_group": "P6_3mc", "cell": {"a": 4.292, "c": 13.864}, "sites": [["Y", "2b", "1/3", "2/3", 0], ["Y", "2b", "1/3", "2/3", 0.2687], ["Pd", "2a", 0, 0, 0.1168], ["As", "2a", 0, 0, 0.3904], ["As", "2b", "1/3", "2/3", 0.6481]]}}, "notes_on_the_results": {"notes": ["Through its 6 As, Y1 shares faces with 1 Y and 3 Pd, edges with 9 Y, and corners with 9 Y (Y–As–Y 133 to 178°) and 3 Pd. Through its 6 As, Y2 shares a face with 1 Y, edges with 9 Y and 3 Pd, and corners with 9 Y (Y–As–Y 133 to 178°) and 6 Pd. Through its 4 As, Pd shares faces with 3 Y, edges with 3 Y, and corners with 9 Y and 6 Pd (Pd–As–Pd 118°).", "No lower state came from starting with parallel spins.", "It has no gap, as the valence and conduction bands overlap, by at least 0.54 eV."]}, "run_times": {"relaxation_and_ground_state": ["r²SCAN single point, 5 runs (10 atoms): from 12 s (192 k-points, light settings) to 29 s (576 k-points) on 4 vCPUs (AMD EPYC), summing to 89 s.", "r²SCAN relaxation (10 atoms, 243 k-points, 6 steps): 11 s on 16 vCPUs (AMD EPYC).", "r²SCAN single point with band energies, 2 runs (10 atoms, 243 k-points): 9 s (bands at 108 k-points) and 25 s (bands at 305 k-points) on 16 vCPUs (AMD EPYC).", "r²SCAN single point with band energies (10 atoms, 243 k-points, bands at 8 k-points): 18 s on 4 vCPUs (AMD EPYC).", "Together these used 19 vCPU-minutes."]}}